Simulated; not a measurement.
{"property": "adsorption energy", "adsorbate": "benzaldehyde", "adsorbate_name": "benzaldehyde", "adsorbate_formula": "C7H6O", "surface": "TiN(111), with a full layer of NH in the places of the next N", "series": ["Adsorption of aldehydes and ketones on TiN(111), with a full layer of NH in the places of the next N, changing the groups on the carbonyl", "Adsorption of substituted benzenes on TiN(111), with a full layer of NH in the places of the next N, changing the substituent", "Adsorption of benzaldehyde on TiN(111), changing how the surface is ended"], "definition": "The energy of the slab with one adsorbate, less those of the relaxed clean slab and the free adsorbate, so that a negative one means binding. It has no zero-point, thermal or spin–orbit term.", "method": "Plane-wave PAW DFT, with a dipole correction and Gaussian smearing of 0.2 eV, extrapolated to none. r²SCAN+rVV10 relaxed the slabs at a cutoff of 570 eV with a shifted 2×2 mesh, and their energies are single points with a shifted 3×3 mesh. rev-vdW-DF2 and vdW-DF2 each relaxed the lowest structure and its references again, with no search of its own (so a looser form may be lower in it) and with the slab scaled to its own lattice, at 510 eV (570 for vdW-DF2). The free adsorbate is in a box, at Γ with 0.01 eV of smearing, relaxed from a conformer that the learned potential OrbMol chose. The DFT code's cutoffs are the middle of a smooth edge, and its single points have its search for lower electronic states. The slab's runs have no spin.", "slab": "The slab was cut from the bulk crystal, with 7 atomic layers, of which 4 are Ti. The lowest 3 are held at the bulk's places. A held layer of O covers its back. Its cell has 48 Ti, 48 N, 12 H and 12 O, and one adsorbate on one side, which is 1.08 per nm².", "search": "The learned potential PET-MAD with D3 and another learned potential proposed poses from 240 starts and 64 further moves. DFT took a few steps in 10 trials, and went on to relax 4. The search was for the whole molecule, and didn't look for its reactions, whose products may lie much lower. Starts were put in contact, so a barrier may lie between the gas and a structure here.", "known_errors": "This sort of face wasn't checked against measurements. On others r²SCAN+rVV10 mostly bound small adsorbates too strongly, with mean errors of 23% for atoms, radicals and CO on bare metals, 31% for other molecules there and 41% on bare conducting compounds. Against the RPA on its own structures, on Cu, Ru, Mo and TiN, r²SCAN+rVV10 bound molecules more strongly by 0.42 eV on average (44%, in 38 cases), and atoms and radicals by 0.45 eV (12%, in 17). rev-vdW-DF2 did so by 21% and 13%. In 70 random cases, two searches that were at least as thorough as this one differed by over 0.05 eV in five (by up to 1.2 eV, or about 50%), and in a sixth only one of them found a minimum with the molecule whole. So a lower structure is missed in a few per cent or more. In 25 cases, 1.3 to 2 times the area moved the energy by 0.02 eV on average (1%), and 0.19 at most. On ten metallic faces two more held layers moved CO's and O's energies by 0.06 eV on average (2%), and by 0.13 at most.", "notes": ["The full, ordered layer is an idealised ending."], "adsorption_energy_eV": {"r²SCAN+rVV10": -0.73, "rev-vdW-DF2": -0.62, "vdW-DF2": -0.61}, "agreement": "The 3 functionals agree on the sign. They span 0.12 eV, or 16% of r²SCAN+rVV10's value.", "log10_of_the_desorption_rate_per_s": {"about": "Only an estimate, which takes the binding energy for the barrier. Its prefactor of 1e16 per second is assumed, and could be off by two or three powers of ten. Each 0.1 eV of error in the energy is about another, and r²SCAN+rVV10 mostly binds too strongly, so the true rate is probably higher, and may lie outside the range. A reaction may come first.", "150 °C": {"r²SCAN+rVV10": 7, "range_over_the_functionals": [7, 9]}, "300 °C": {"r²SCAN+rVV10": 10, "range_over_the_functionals": [10, 11]}}, "in_r²SCAN+rVV10": {"geometry": {"about": "A bond here is a distance within 0.4 Å of the sum of two covalent radii, or 0.3 Å with H.", "binding": "No atom of it is within bonding distance of the surface. It accepts 1 hydrogen bond.", "hydrogen_bonds_ang": [{"surface N–H···O": 2.25}], "height_of_its_lowest_O_over_the_outermost_N_ang": 2.84, "its_most_changed_bonds_free_and_adsorbed_ang": {"C–O": [[1.209, 1.226]], "C–C": [[1.473, 1.459], [1.397, 1.405], [1.395, 1.402], [1.39, 1.395]]}, "largest_move_in_the_slab_but_for_H_ang": {"Ti": 0.02}, "shortest_distance_to_its_periodic_images_ang": 4.4}, "parts_of_the_energy_eV": {"straining_the_slab": 0.03, "straining_the_adsorbate": 0.02, "between_its_periodic_images_without_the_slab": -0.03, "joining_the_two_in_those_shapes": -0.75}, "rVV10's_term_within_the_whole_eV": -0.44, "bader_charges_e": {"net_on_the_adsorbate's_atoms": -0.2, "at_its_closest_bonds_before_and_after": {"surface H (which had bonds to 1 N)": [0.35, 0.4], "adsorbate O (which had bonds to 1 C)": [-1.16, -1.18]}}, "dipole_of_the_free_adsorbate_debye": 3.53, "work_function_clean_and_covered_eV": [2.49, 2.99], "other_relaxed_structures": [{"binding": "No atom of it is within bonding distance of the surface. It accepts 1 hydrogen bond.", "energy_from_the_same_zero_eV": -0.7}], "structure": {"about": "In Å, from the slab's nearest atom, with z along the outward normal.", "cell_ang": [[10.347, 0.0, 0.0], [-5.174, 8.961, 0.0], [0.0, 0.0, 31.0]], "adsorbate": ["O -1.18 -0.54 1.84", "C -1.63 0.58 2.05", "C -0.84 1.79 2.19", "C 0.57 1.74 2.21", "C 1.30 2.91 2.33", "C 0.66 4.14 2.41", "C -0.74 4.20 2.39", "C -1.48 3.04 2.29", "H -2.73 0.73 2.13", "H 1.05 0.77 2.14", "H 2.39 2.87 2.34", "H 1.24 5.05 2.49", "H -1.24 5.16 2.46", "H -2.56 3.07 2.28"], "nearest_atoms_of_the_slab": ["H 0.00 0.00 0.00", "H -2.51 1.60 0.00", "H -2.41 -1.37 0.01", "H 0.06 3.09 0.00", "H 2.60 1.60 0.01", "H -2.49 4.56 0.01", "H 2.62 4.60 0.01", "H 0.08 6.04 0.01", "H 0.03 -2.83 0.01", "N 0.07 0.10 -1.01", "H -5.10 0.10 0.02", "N -2.51 -1.39 -1.00", "N -2.52 1.60 -1.01", "H -5.12 3.09 0.02", "H 2.62 -1.40 0.01", "N 0.06 3.09 -1.02", "N 2.65 1.60 -1.00", "N -2.52 4.59 -1.00", "N 2.65 4.58 -1.00", "N 0.07 6.08 -1.00", "N 0.06 -2.87 -1.00"]}}, "as_the_other_functionals_relaxed_it": {"rev-vdW-DF2": {"lattice_longer_by_percent": 0.1, "distance_from_its_C_to_H_ang": 2.44}, "vdW-DF2": {"lattice_longer_by_percent": 2.5, "binding": "No atom of it is within bonding distance of the surface, and it has no ordinary hydrogen bond.", "distance_from_its_O_to_H_ang": 2.31}}, "orbital_levels_from_the_vacuum_eV": {"about": "An empty level within 1.2 eV of the vacuum is left out.", "r²SCAN+rVV10": {"free_adsorbate": {"highest_filled": -6.21, "lowest_empty": -2.72}}}, "runs_below": "They are those on the slab with its adsorbate, and any that ran out of memory. The references' had like inputs, and are left out with their warnings. The first steps were stopped after six on purpose, which the DFT code can call a failure.", "run_times": ["relaxations with a learned potential, and not DFT (134 atoms): 67 s on one shared H100.", "search for poses with the learned potential PET-MAD-S 1.6.0 and D3 (134 atoms): 2,074 s on 16 vCPUs (AMD EPYC).", "r²SCAN+rVV10 first steps from several poses in the DFT code, 3 runs (134 atoms): 916 to 1,163 s each on 8 vCPUs (AMD EPYC, Intel Xeon).", "r²SCAN+rVV10 relaxation, 4 runs (134 atoms): 100 to 676 s each on 8 vCPUs (AMD EPYC, Intel Xeon).", "run in the DFT code that needed more memory, 2 runs: 398 to 509 s each on 8 vCPUs (AMD EPYC).", "r²SCAN+rVV10 single point (134 atoms): 796 s on 16 vCPUs (Intel Xeon).", "r²SCAN+rVV10 single point, 2 runs (134 atoms): 439 to 1,216 s each on 8 vCPUs (AMD EPYC, Intel Xeon).", "rev-vdW-DF2 relaxation (134 atoms): 837 s on 8 vCPUs (Intel Xeon).", "rev-vdW-DF2 single point (134 atoms): 243 s on 8 vCPUs (Intel Xeon).", "vdW-DF2 relaxation (134 atoms): 1,558 s on 8 vCPUs (Intel Xeon).", "vdW-DF2 single point (134 atoms): 88 s on 16 vCPUs (AMD EPYC)."]}